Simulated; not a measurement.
{"series": "CCO* → CO* + C*, on the clean faces of conductors", "what_changes": "the face", "about": "These values are gathered from the members' own records, and the series may have further members that aren't given here. A pair of members is compared in the methods that have both. The methods disagree on it if two put it in opposite orders, each by more than any stated margin, and it's otherwise too close to tell if one is within that margin. Signs are counted likewise. A percentage is null where the mean size is within the margin. Agreement between methods doesn't show that they're right.", "quantities": [{"quantity": "the reaction's energy, in eV", "methods_and_checks": ["Plane-wave PAW DFT. rev-vdW-DF2 made the structures and vibrations, from starts that learned potentials proposed, and r²SCAN+rVV10, optB88-vdW and RPBE are single points on those structures. optB88-vdW is close kin to rev-vdW-DF2, so their agreement shows little, and RPBE has no dispersion, so it binds large fragments too weakly. A star marks what is adsorbed. Each fragment is alone in its cell on a clean face, where a film that grows is crowded and rough. Energies are electronic, with no zero-point energy unless they say so. Against 9 binding energies of H, O and small molecules on Ru, Rh and Ir, derived from measurements, the mean absolute error was 0.33 eV (29% of the mean size) in rev-vdW-DF2, 0.49 (43%) in r²SCAN+rVV10, 0.33 (29%) in optB88-vdW and 0.29 (25%) in RPBE. In rev-vdW-DF2, all of them were too strong. RPBE's error is mostly that of NH₃ and two alkanes, which it binds too weakly or not at all. In rev-vdW-DF2, 7 differences between them of over 0.2 eV (0.61 on average) were 25% off, and 100% had the right sign. So rev-vdW-DF2 missed our pass mark (0.2 eV and 25%, with differences under 50% off and 85% right in sign). Trends between faces are barely tested. No measured case had a halogen, a precursor or a large ligand, or was on Mo or a compound. No measured case had B, Si, P, a bare cluster or a C–C scission, and the error in an energy of formation grows with each atom."], "members": [{"member": "Co(0001)", "rev-vdW-DF2": -0.18, "r²SCAN+rVV10": 0.4, "optB88-vdW": -0.12, "RPBE": 0.2}, {"member": "Ir(100)", "rev-vdW-DF2": -0.96, "r²SCAN+rVV10": -1.12, "optB88-vdW": -0.95, "RPBE": -1.0}, {"member": "Ir(111)", "rev-vdW-DF2": -0.76, "r²SCAN+rVV10": -0.99, "optB88-vdW": -0.74, "RPBE": -0.71}, {"member": "Ir(211)", "rev-vdW-DF2": -1.06, "r²SCAN+rVV10": -1.23, "optB88-vdW": -1.14, "RPBE": -1.28}, {"member": "Mo(110)", "rev-vdW-DF2": -0.3, "r²SCAN+rVV10": -0.37, "optB88-vdW": -0.3, "RPBE": -0.23}, {"member": "Mo(111)", "rev-vdW-DF2": 0.58, "r²SCAN+rVV10": 0.63, "optB88-vdW": 0.54, "RPBE": 0.52}, {"member": "Mo(321)", "rev-vdW-DF2": 0.04, "r²SCAN+rVV10": 0.06, "optB88-vdW": 0.04, "RPBE": 0.0}, {"member": "Ni(111)", "rev-vdW-DF2": -0.28, "r²SCAN+rVV10": -0.11, "optB88-vdW": -0.22, "RPBE": 0.0}, {"member": "Pt(111)", "rev-vdW-DF2": -0.63, "r²SCAN+rVV10": -0.85, "optB88-vdW": -0.56, "RPBE": -0.47}, {"member": "Rh(100)", "rev-vdW-DF2": -1.09, "r²SCAN+rVV10": -1.26, "optB88-vdW": -1.02, "RPBE": -0.99}, {"member": "Rh(111)", "rev-vdW-DF2": -0.75, "r²SCAN+rVV10": -0.97, "optB88-vdW": -0.66, "RPBE": -0.54}, {"member": "Rh(211)", "rev-vdW-DF2": -0.96, "r²SCAN+rVV10": -1.08, "optB88-vdW": -0.93, "RPBE": -1.0}, {"member": "Ru(0001)", "rev-vdW-DF2": -0.63, "r²SCAN+rVV10": -0.81, "optB88-vdW": -0.62, "RPBE": -0.59}, {"member": "Ru(10-11)", "rev-vdW-DF2": -0.98, "r²SCAN+rVV10": -1.14, "optB88-vdW": -0.84, "RPBE": -0.78}, {"member": "Ru(10-15)", "rev-vdW-DF2": -0.47, "r²SCAN+rVV10": -0.55, "optB88-vdW": -0.4, "RPBE": -0.33}, {"member": "RuAl(110)", "rev-vdW-DF2": -1.13, "r²SCAN+rVV10": -1.29, "optB88-vdW": -1.08, "RPBE": -1.11}, {"member": "W(110)", "rev-vdW-DF2": -0.27, "r²SCAN+rVV10": -0.43, "optB88-vdW": -0.26, "RPBE": -0.22}], "agreement": {"margin": 0.05, "all methods but RPBE": {"on_each_member's_sign": {"agree": 15, "disagree": 1, "too_close_to_tell": 1}, "on_each_pair's_order": {"agree": 123, "disagree": 3, "too_close_to_tell": 10}}, "all methods": {"on_each_member's_sign": {"agree": 14, "disagree": 1, "too_close_to_tell": 2}, "on_each_pair's_order": {"agree": 120, "disagree": 3, "too_close_to_tell": 13}}, "r²SCAN+rVV10 against rev-vdW-DF2": {"on_each_member's_sign": {"agree": 15, "disagree": 1, "too_close_to_tell": 1}, "on_each_pair's_order": {"agree": 125, "disagree": 1, "too_close_to_tell": 10}, "mean_difference": -0.0753, "mean_absolute_difference_as_percent_of_the_mean_size": 26.4, "mean_absolute_difference_in_changes_between_members_as_percent_of_their_mean_size": 35.1}, "optB88-vdW against rev-vdW-DF2": {"on_each_member's_sign": {"agree": 16, "disagree": 0, "too_close_to_tell": 1}, "on_each_pair's_order": {"agree": 124, "disagree": 1, "too_close_to_tell": 11}, "mean_difference": 0.0335, "mean_absolute_difference_as_percent_of_the_mean_size": 7.3, "mean_absolute_difference_in_changes_between_members_as_percent_of_their_mean_size": 11.1}, "RPBE against rev-vdW-DF2": {"on_each_member's_sign": {"agree": 14, "disagree": 1, "too_close_to_tell": 2}, "on_each_pair's_order": {"agree": 120, "disagree": 2, "too_close_to_tell": 14}, "mean_difference": 0.0765, "mean_absolute_difference_as_percent_of_the_mean_size": 19.0, "mean_absolute_difference_in_changes_between_members_as_percent_of_their_mean_size": 31.2}}}, {"quantity": "the barrier, as the rise from the reactants to the highest of them, the top and the products, in eV", "methods_and_checks": ["Plane-wave PAW DFT. rev-vdW-DF2 made the structures and vibrations, from starts that learned potentials proposed, and r²SCAN+rVV10, optB88-vdW and RPBE are single points on those structures. optB88-vdW is close kin to rev-vdW-DF2, so their agreement shows little, and RPBE has no dispersion, so it binds large fragments too weakly. A star marks what is adsorbed. Each fragment is alone in its cell on a clean face, where a film that grows is crowded and rough. Energies are electronic, with no zero-point energy unless they say so. Against 15 barriers of small molecules on Ru, Rh, Ir and NiAl, derived from measurements (three are those of functionals that match molecular beams, one of them RPBE), the mean absolute error was 0.41 eV (46% of the mean size) in rev-vdW-DF2, 0.50 (55%) in r²SCAN+rVV10, 0.35 (39%) in optB88-vdW and 0.16 (18%) in RPBE. On average rev-vdW-DF2 put the 7 from the gas 0.56 eV (77%) too low, the 5 splittings on the surface 0.29 eV (31%) too low and the 3 recombinations 0.28 eV (22%) too high. In rev-vdW-DF2, 29 differences between them of over 0.2 eV (0.87 on average) were 58% off, and 86% had the right sign. So rev-vdW-DF2 missed our pass mark (0.2 eV and 25%, with differences under 50% off and 85% right in sign). RPBE met it. Trends between faces are barely tested. No measured case had a halogen, a precursor or a large ligand, or was on Mo or a silicide. No measured case had B, Si, P, a bare cluster or a C–C scission, and the error in an energy of formation grows with each atom."], "members": [{"member": "Co(0001)", "rev-vdW-DF2": 0.66, "r²SCAN+rVV10": 1.04, "optB88-vdW": 0.72, "RPBE": 0.88}, {"member": "Ir(100)", "rev-vdW-DF2": 0.61, "r²SCAN+rVV10": 0.61, "optB88-vdW": 0.65, "RPBE": 0.6}, {"member": "Ir(111)", "rev-vdW-DF2": 0.49, "r²SCAN+rVV10": 0.39, "optB88-vdW": 0.54, "RPBE": 0.55}, {"member": "Ir(211)", "rev-vdW-DF2": 0.35, "r²SCAN+rVV10": 0.32, "optB88-vdW": 0.31, "RPBE": 0.14}, {"member": "Mo(110)", "rev-vdW-DF2": 0.84, "r²SCAN+rVV10": 0.89, "optB88-vdW": 0.79, "RPBE": 0.64}, {"member": "Mo(111)", "rev-vdW-DF2": 0.72, "r²SCAN+rVV10": 0.75, "optB88-vdW": 0.69, "RPBE": 0.65}, {"member": "Mo(321)", "rev-vdW-DF2": 0.85, "r²SCAN+rVV10": 0.98, "optB88-vdW": 0.85, "RPBE": 0.85}, {"member": "Ni(111)", "rev-vdW-DF2": 0.92, "r²SCAN+rVV10": 1.04, "optB88-vdW": 0.98, "RPBE": 1.12}, {"member": "Pt(111)", "rev-vdW-DF2": 0.84, "r²SCAN+rVV10": 0.74, "optB88-vdW": 0.9, "RPBE": 0.92}, {"member": "Rh(100)", "rev-vdW-DF2": 0.42, "r²SCAN+rVV10": 0.38, "optB88-vdW": 0.51, "RPBE": 0.48}, {"member": "Rh(111)", "rev-vdW-DF2": 0.52, "r²SCAN+rVV10": 0.41, "optB88-vdW": 0.58, "RPBE": 0.6}, {"member": "Rh(211)", "rev-vdW-DF2": 0.45, "r²SCAN+rVV10": 0.47, "optB88-vdW": 0.45, "RPBE": 0.44}, {"member": "Ru(0001)", "rev-vdW-DF2": 0.38, "r²SCAN+rVV10": 0.31, "optB88-vdW": 0.43, "RPBE": 0.44}, {"member": "Ru(10-11)", "rev-vdW-DF2": 0.49, "r²SCAN+rVV10": 0.44, "optB88-vdW": 0.61, "RPBE": 0.59}, {"member": "Ru(10-15)", "rev-vdW-DF2": 0.57, "r²SCAN+rVV10": 0.64, "optB88-vdW": 0.54, "RPBE": 0.44}, {"member": "RuAl(110)", "rev-vdW-DF2": 0.4, "r²SCAN+rVV10": 0.32, "optB88-vdW": 0.49, "RPBE": 0.42}, {"member": "W(110)", "rev-vdW-DF2": 0.83, "r²SCAN+rVV10": 0.89, "optB88-vdW": 0.77, "RPBE": 0.62}], "agreement": {"margin": 0.05, "all methods but RPBE": {"on_each_member's_sign": {"agree": 17, "disagree": 0}, "on_each_pair's_order": {"agree": 97, "disagree": 11, "too_close_to_tell": 28}}, "all methods": {"on_each_member's_sign": {"agree": 17, "disagree": 0}, "on_each_pair's_order": {"agree": 84, "disagree": 14, "too_close_to_tell": 38}}, "r²SCAN+rVV10 against rev-vdW-DF2": {"on_each_member's_sign": {"agree": 17, "disagree": 0}, "on_each_pair's_order": {"agree": 105, "disagree": 6, "too_close_to_tell": 25}, "mean_difference": 0.0165, "mean_absolute_difference_as_percent_of_the_mean_size": 13.9, "mean_absolute_difference_in_changes_between_members_as_percent_of_their_mean_size": 56.5}, "optB88-vdW against rev-vdW-DF2": {"on_each_member's_sign": {"agree": 17, "disagree": 0}, "on_each_pair's_order": {"agree": 104, "disagree": 1, "too_close_to_tell": 31}, "mean_difference": 0.0276, "mean_absolute_difference_as_percent_of_the_mean_size": 8.6, "mean_absolute_difference_in_changes_between_members_as_percent_of_their_mean_size": 28.4}, "RPBE against rev-vdW-DF2": {"on_each_member's_sign": {"agree": 17, "disagree": 0}, "on_each_pair's_order": {"agree": 90, "disagree": 5, "too_close_to_tell": 41}, "mean_difference": 0.00235, "mean_absolute_difference_as_percent_of_the_mean_size": 16.6, "mean_absolute_difference_in_changes_between_members_as_percent_of_their_mean_size": 66.8}}}]}